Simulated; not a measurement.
{"formula": "Rb2P2S6", "space_group": "Immm", "property": "large polarons", "method": {"name": "r²SCAN+rVV10, by Fröhlich's model and Feynman's solution of it, from the band masses, the Born charges and the vibrations at Γ, with the response to a field in r²SCAN", "program": "dft", "known_error": "In our tests on six simple semiconductors and halides, the electrons' coupling lay within 20% of the value that follows from measurements in five (listed by Devreese, arXiv:cond-mat/0004497) and was half of it in CuCl (whose measured phonon we took from memory), and holes, edges of d or f bands and compounds of Pb, Bi or Po weren't tested."}, "notes": ["Masses are in electron masses, at the polar phonons' energy from each band edge, and α is the Fröhlich coupling. The model leaves out short-range forces, which can trap a carrier whatever its α.", "Here k is in the reciprocal vectors of the cell that is given.", "The remaining notes are on the crystal's structure and ground state.", "The gap in r²SCAN+rVV10 is typically 20 to 30% too narrow, by our tests."], "caution": "Some of these results are doubtful; see the notes after them.", "values": {"electron_frohlich_coupling": 2.33, "electron_polaron_binding_meV": 52, "electron_polaron_mass_m_e": 1.3, "hole_frohlich_coupling": 2.95, "hole_polaron_binding_meV": 65, "hole_polaron_mass_m_e": 2.5, "mean_longitudinal_polar_phonon_meV": 23}, "structure": {"cell": {"a": 6.932, "b": 8.335, "c": 9.225}, "sites": [["Rb", "4g", 0, 0.2632, 0], ["P", "4i", 0, 0, 0.34], ["S", "4h", 0, 0.1876, 0.5], ["S", "8m", 0.2445, 0, 0.2304]], "relaxed_in": "r²SCAN+rVV10", "starting_structure": "a calculated one from the Materials Project"}, "ground_state": {"method": "r²SCAN+rVV10", "program": "dft", "energy_above_hull_meV_per_atom": 0, "magnetic_order": "none"}, "notes_on_the_results": {"notes": ["ε∞ is 3.85 and ε₀ is 5.91, and 1/ε∞ − 1/ε₀, as a mean over directions, is 0.0903. The longitudinal polar modes that screen most lie between 11 and 83 meV. One mean stands for them only roughly.", "Electrons, at the zone-boundary point k = (0, 0.5, 0.5): the conductivity mass is 0.72, and α uses ⟨√m⟩² = 0.87. Summed over the polar modes, α is 2.33, and with a mean phonon of 21 meV the length √(ħ/2mω) is 14.3 Å. The polaron is bound by 51.7 meV, and its mass is 1.3. With the band's anisotropy, the coupling is taken to add to the polaron's mass as α = 2.83 would in a round band. By direction and band, the masses run from about 0.42 to 4.7 or more, so one mass stands for them only roughly.", "Holes, at a point near k = (0, 0, 0.32): the conductivity mass is 1.1, and α uses ⟨√m⟩² = 1.3. Summed over the polar modes, α is 2.95, and with a mean phonon of 21 meV the length √(ħ/2mω) is 11.5 Å. The polaron is bound by 65.1 meV, and its mass is 2.5. With the band's anisotropy, the coupling is taken to add to the polaron's mass as α = 3.74 would in a round band. By direction and band, the masses run from about 0.55 to 7.5 or more, so one mass stands for them only roughly. At 0.40 Å⁻¹ from this edge the band is still within 0.02 eV of it, where even the heaviest fitted mass would put it 0.08 eV away. So the band is flatter along that way than the model takes it to be, or has another valley there, and these carriers' values are rough."]}, "run_times": {"this_property": ["r²SCAN+rVV10 finite-difference Γ-point phonons with their ground state (10 atoms, 72 k-points): 40 s on 16 vCPUs (AMD EPYC).", "r²SCAN DFPT permittivity and Born charges with their ground state (10 atoms, 72 k-points, further k-points of its own for the field's response): 19 s on 16 vCPUs (AMD EPYC).", "r²SCAN+rVV10 single point with band energies, 2 runs (10 atoms, 45 k-points): 8 s (bands at 106 k-points) and 10 s (bands at 105 k-points) on 16 vCPUs (AMD EPYC).", "r²SCAN+rVV10 single point with band energies, 3 runs (10 atoms, 45 k-points): from 7 s (bands at 1 k-point) to 8 s (bands at 11 k-points) on 4 vCPUs (AMD EPYC), summing to 23 s.", "Together these used 22 vCPU-minutes."]}}